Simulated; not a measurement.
{"formula": "Mn6O5F7", "space_group": "C2", "property": "relaxed structure and formation energy", "method": {"name": "r²SCAN+U (U = 1.7 eV on Mn)", "program": "dft", "known_error": "On oxides and halides with a U in our tests, it missed measured formation enthalpies by 0.03 eV per atom and volumes by 1% on average. Its competing phases and elements may have used any of our builds. Put on one zero, their energies agreed within 0.13 meV per atom in nine of ten, but about one magnetic run in fifty ended in another state."}, "notes": ["A learned potential took the relaxation's first steps, and DFT finished it. No distortion of lower symmetry was looked for, except any that an order of spins or orbitals brings, so the crystal may be unstable against one.", "The hull is built from a list of measured and predicted phases of these elements, in the same method. Most of those were relaxed by a learned potential and then loosely by DFT, which in a few left the potential's cell as it was.", "The energies of the metals with a U, and of O₂, F₂ and Cl₂, each have a shift that is fitted to measured formation enthalpies.", "In our tests on fluorides of Cr and Co, the method favoured the metal's higher valence by about 0.2 eV per metal atom, which bears on the energy above the hull.", "A label such as Mn1 counts that element's sites, in the structure's order.", "The formation energy is relative to Mn's fitted energy, O₂'s fitted energy and F₂'s fitted energy.", "r²SCAN+U can choose the wrong magnetic order, or give one to a crystal that really has none."], "caution": "Some of these results are doubtful; see the notes after them.", "structure": {"cell": {"a": 8.868, "b": 6.889, "c": 7.073, "beta": 109.64}, "sites": [["Mn", "2a", 0, 0, 0], ["Mn", "2b", 0, 0.0163, 0.5], ["Mn", "4c", 0.1493, 0.5349, 0.1677], ["Mn", "4c", 0.166, 0.5251, 0.652], ["O", "2a", 0, 0.707, 0], ["O", "4c", 0.0582, 0.5367, 0.3681], ["O", "4c", 0.1095, 0.0109, 0.307], ["F", "2a", 0, 0.3015, 0], ["F", "4c", 0.1575, 0.2159, 0.6725], ["F", "4c", 0.1826, 0.844, 0.6862], ["F", "4c", 0.2514, 0.0178, 0.044]], "relaxed_in": "r²SCAN+U (U = 1.7 eV on Mn)", "before_relaxation": {"source": "a calculated one from the Materials Project", "space_group": "C2", "cell": {"a": 9.051, "b": 7.001, "c": 7.175, "beta": 109.97}, "sites": [["Mn", "2a", 0, 0, 0], ["Mn", "2b", 0, 0.0196, 0.5], ["Mn", "4c", 0.149, 0.5321, 0.1697], ["Mn", "4c", 0.1674, 0.5242, 0.6546], ["O", "2a", 0, 0.7073, 0], ["O", "4c", 0.0566, 0.5262, 0.3681], ["O", "4c", 0.1062, 0.0141, 0.3013], ["F", "2a", 0, 0.3021, 0], ["F", "4c", 0.1639, 0.2148, 0.6692], ["F", "4c", 0.1796, 0.8415, 0.681], ["F", "4c", 0.2476, 0.0195, 0.0393]]}}, "values": {"formation_energy_eV_per_atom": -2.449, "energy_above_hull_meV_per_atom": 38, "band_gap_eV": 0.0, "states_at_fermi_level_per_eV_per_atom": 0.05, "unenhanced_sommerfeld_coefficient_mJ_per_K2_per_mol_of_atoms": 0.12, "density_g_per_cm3": 4.43, "volume_Å3_per_atom": 11.3, "magnetic_order": "ferromagnetic", "kind_of_order_is_decided_in_this_method": false, "net_moment_μB_per_formula_unit": 25.0, "dimensions_of_bonding": 3, "is_polar": true, "nearest_neighbours_Å": {"Mn–O": 1.85, "Mn–F": 1.98}, "neighbours": {"Mn1": "3 O (1 at 2.02 and 2 at 2.06 Å) and 3 F (1 at 2.08 and 2 at 2.15 Å) [MnO₃F₃ octahedron, angles 75 to 104°]", "Mn2": "2 O at 1.92 Å and 4 F (2 at 2.05 and 2 at 2.08 Å) [MnO₂F₄ octahedron, angles 77 to 110°]", "Mn3": "2 O at 1.85 and 1.87 Å and 4 F at 1.98 to 2.17 Å [MnO₂F₄ octahedron, uneven bonds, angles 77 to 104°]", "Mn4": "3 O (2 at 1.91 and 1 at 1.95 Å) and 3 F (1 at 2.03, 1 at 2.14 and 1 at 2.21 Å) [MnO₃F₃ octahedron, uneven bonds, angles 78 to 107°]", "O1 and O2": "3 Mn at 1.85 to 2.02 Å", "O3": "3 Mn (1 at 1.91, 1 at 1.92 and 1 at 2.06 Å)", "F1": "3 Mn (1 at 2.08 and 2 at 2.17 Å)", "F2 and F3": "3 Mn at 2.00 to 2.21 Å", "F4": "3 Mn (1 at 1.98, 1 at 2.03 and 1 at 2.15 Å)"}, "shortest_distances_of_other_pairs_Å": {"Mn–Mn": 2.9}, "lowest_mixture_of_other_formulas": [{"formula": "MnF2", "space_group": "P4_2/mnm", "share_of_atoms": 0.583, "formation_energy_eV_per_atom": -2.953, "structure_is_from": "the Materials Project"}, {"formula": "MnO2", "space_group": "P4_2/mnm", "share_of_atoms": 0.417, "formation_energy_eV_per_atom": -1.836, "structure_is_from": "the Materials Project"}], "energy_above_that_mixture_meV_per_atom": 38}, "notes_on_the_results": {"notes": ["The states at the Fermi level are averaged over about 0.1 eV. Its bands overlap so little that this average may be what gives it most of them, so they and the Sommerfeld coefficient are only rough.", "Through their 3 O and 3 F, Mn1 and Mn4 each share edges with 2 Mn, and corners with 8 Mn (Mn–O/F–Mn 119 to 138°). Through their 2 O and 4 F, Mn2 and Mn3 each share edges with 2 Mn, and corners with 8 Mn (Mn–O/F–Mn 119 to 138°).", "Another structure of this formula, one from the Materials Project in space group Amm2, is level with the crystal, and has nearly the same volume.", "Occupations of the d shells' natural orbitals, out of 1 for each spin, with U = 1.7 eV on Mn: Mn1, majority 1.00, 0.99 × 2, 0.98, 0.77 and minority 0.14, 0.08, 0.05, 0.03 × 2; Mn2, majority 1.00, 0.99 × 2, 0.98, 0.57 and minority 0.19, 0.09, 0.08, 0.06, 0.03; Mn3, majority 0.99 × 3, 0.98, 0.54 and minority 0.20, 0.11, 0.08, 0.06, 0.04; Mn4, majority 1.00 × 2, 0.99, 0.97, 0.55 and minority 0.21, 0.10, 0.07, 0.06, 0.05.", "The electrons with a U may settle in several states, and this is the lowest that a search found in this cell.", "It has no gap, as the valence and conduction bands overlap, by at least 0.04 eV.", "The crystal comes out as a metal with its U, which suits insulators: a U favours moments, and an order of charges or orbitals that would open a gap can be missed."]}, "run_times": {"relaxation_and_ground_state": ["The learned potential PET-OMat, first guess at the structure, which DFT may not use (18 atoms): 11 s on 4 vCPUs (AMD EPYC).", "r²SCAN+U single point, 4 runs (18 atoms, spin-polarised): from 19 s (30 k-points, light settings) to 42 s (48 k-points) on 4 vCPUs (Intel Xeon), summing to 1.9 min.", "r²SCAN+U single point, 21 runs (spin-polarised): from 9 s (18 atoms, 100 k-points, light settings) to 56 s (18 atoms, 486 k-points) on 16 vCPUs, summing to 7.8 min.", "r²SCAN+U search for the lowest filling of the orbitals, 2 runs (18 atoms, 16 k-points, spin-polarised, light settings): 21 to 33 s each on 4 vCPUs (Intel Xeon).", "r²SCAN+U relaxation, 3 runs (spin-polarised): from 53 s (18 atoms, 100 k-points, 8 steps) to 1.7 min (36 atoms, 96 k-points, 9 steps) on 16 vCPUs (Intel Xeon), summing to 3.5 min.", "r²SCAN+U single point with band energies, 4 runs (18 atoms, 486 k-points, spin-polarised): from 50 s (bands at 17 k-points) to 1.8 min (bands at 332 k-points) on 16 vCPUs (Intel Xeon), summing to 4.5 min.", "Together these used 4.4 vCPU-hours."]}}